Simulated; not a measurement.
{"formula": "Gd2Mn3Cu9P7", "space_group": "P-6", "property": "electric field gradients and quadrupole couplings", "method": {"name": "r²SCAN", "program": "dft", "known_error": "In our tests on 74 crystals, none a known magnet or with a U, 83 quadrupole couplings lay typically 10% from the measured ones, but small ones can be far off, and in four salts with nearly degenerate d orbitals Fe's Mössbauer splittings were mostly 1.6 to 3 times too large."}, "notes": ["The gradients are for atoms at rest. Vzz is the tensor's principal value of largest size. A coupling is the size of eQVzz/h, for the isotope's tabulated quadrupole moment Q (Stone, IAEA, INDC(NDS)-0833, 2021). A site's number counts its element's sites in the structure's order.", "Spin–orbit coupling is left out, which can move the gradients at and beside Gd. In our tests it moved some heavy elements' by next to nothing, and Bi's in Bi₂Se₃ by over half.", "The gradient at Gd1 and Gd2 is less sure than the known error says: in our tests on three metals, Gd's was 0.4 to 1.6 times the measured one.", "The remaining notes are on the crystal's structure and ground state.", "r²SCAN can give a metal moments that are too large, or that the real one lacks, and can choose the wrong order."], "caution": "Some of these results are doubtful; see the notes after them.", "values": {"sites": {"Gd1": {"Vzz_1e21_V_per_m2": -7.11, "asymmetry": 0.05, "isotope": "155Gd", "quadrupole_coupling_size_MHz": 218, "highest_NQR_line_MHz": 109}, "Gd2": {"Vzz_1e21_V_per_m2": -4.8, "asymmetry": 0.2, "isotope": "155Gd", "quadrupole_coupling_size_MHz": 147, "highest_NQR_line_MHz": 74.2}, "Mn": {"Vzz_1e21_V_per_m2": -1.22, "asymmetry": 0.64, "isotope": "55Mn", "quadrupole_coupling_size_MHz": 9.73, "highest_NQR_line_MHz": 2.73}, "Cu1": {"Vzz_1e21_V_per_m2": 0.46, "asymmetry": 0.37, "Vzz_axis": "at right angles to c (towards a neighbouring P)", "isotope": "63Cu", "quadrupole_coupling_size_MHz": 2.46, "highest_NQR_line_MHz": 1.26}, "Cu2": {"Vzz_1e21_V_per_m2": -1.32, "asymmetry": 0.92, "isotope": "63Cu", "quadrupole_coupling_size_MHz": 7.05, "highest_NQR_line_MHz": 3.99}, "Cu3": {"Vzz_1e21_V_per_m2": 1.38, "asymmetry": 0.49, "Vzz_axis": "along c", "isotope": "63Cu", "quadrupole_coupling_size_MHz": 7.37, "highest_NQR_line_MHz": 3.83}, "P1": {"Vzz_1e21_V_per_m2": -0.48, "asymmetry": 0.73}, "P2": {"Vzz_1e21_V_per_m2": -3.68, "asymmetry": 0.77}, "P3": {"Vzz_1e21_V_per_m2": 2.89, "asymmetry": 0.4}}}, "structure": {"cell": {"a": 9.539, "c": 3.792}, "sites": [["Gd", "1a", 0, 0, 0], ["Gd", "1d", "1/3", "2/3", 0.5], ["Mn", "3j", 0.4466, 0.206, 0], ["Cu", "3j", 0.0948, 0.7203, 0], ["Cu", "3k", 0.0435, 0.2854, 0.5], ["Cu", "3k", 0.5015, 0.4497, 0.5], ["P", "1f", "2/3", "1/3", 0.5], ["P", "3j", 0.082, 0.4582, 0], ["P", "3k", 0.2473, 0.2078, 0.5]], "relaxed_in": "r²SCAN", "starting_structure": "a measured one from the Crystallography Open Database"}, "ground_state": {"method": "r²SCAN", "program": "dft", "energy_above_hull_meV_per_atom": 0, "magnetic_order": "ferrimagnetic", "kind_of_order_is_decided_in_this_method": false}, "notes_on_the_results": {"notes": ["By Löwdin's projections, Cu1's d orbitals hold 9.74 electrons, and dxy + dx²−y² − (dxz + dyz)/2 − dz² is 0.00, with z along the axis of Vzz; Cu2's d orbitals hold 9.74 electrons, and dxy + dx²−y² − (dxz + dyz)/2 − dz² is 0.00, with z along the axis of Vzz; Cu3's d orbitals hold 9.73 electrons, and dxy + dx²−y² − (dxz + dyz)/2 − dz² is −0.01, with z along the axis of Vzz. These counts move charge from anions to cations, so they compare only between sites with like neighbours, and to about 0.03 electron. A positive imbalance makes Vzz more positive, but uneven p orbitals, which aren't counted, often outweigh it.", "At Gd1, Gd2, Mn, P1, P2 and P3, a coarser mesh of k-points may change the gradient by up to a quarter, or by 0.04 × 10²¹ V/m² where it is small.", "The gradients are those of the magnetic state, whose order, uneven filling of the orbitals or slight distortion can give a site a gradient or an asymmetry that the structure's symmetry forbids. Where it makes a site's atoms differ, the largest is given. Vzz runs from +0.38 to +0.46 at Cu1, from −1.32 to +1.21 at Cu2, from +1.25 to +1.38 at Cu3, from −1.22 to −0.96 at Mn, from −3.68 to −3.25 at P2 and from +2.66 to +2.89 at P3. An NQR line leaves out the hyperfine field of that order, which would split it.", "Where the asymmetry is near 1, Vzz's sign and axis say little.", "The remaining notes are on the crystal's structure and ground state.", "The magnetic order is undecided, since the lowest states are too close to rank with confidence.", "A non-collinear magnetic order, of which none was calculated, is likely to be lower.", "In its magnetic order, a distortion shifts atoms by up to 0.04 Å, which is averaged out in the structure that is given."]}, "run_times": {"this_property": ["r²SCAN single point with electric field gradients, 2 runs (21 atoms, spin-polarised): 4.5 min (294 k-points) and 10 min (624 k-points) on 16 vCPUs (AMD EPYC).", "r²SCAN single point (21 atoms, 468 k-points, spin-polarised): 7.8 min on 16 vCPUs (AMD EPYC).", "Together these used 6.1 vCPU-hours."]}}